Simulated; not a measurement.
{"formula": "EuPSe3", "space_group": "P2_1/c", "property": "lattice thermal conductivity", "of": {"temperature_K": 300}, "method": {"name": "the phonons' Boltzmann equation with three-phonon, four-phonon and isotope scattering but none by spins, and wave-like tunnelling between branches, on forces from r²SCAN+rVV10", "program": "The DFT code, phono3py 4.13 and FourPhonon 1.3, with our own scripts for the force constants", "known_error": "In our test of r²SCAN near 300 K on 44 crystals that are bonded in three dimensions, it lay typically 13% above single crystals' measured values and 50% above polycrystals', and one in ten was off by a factor of 2. None of those was a metal or a magnet, or held hydrogen."}, "notes": ["The conductivity is a mean over directions, for the perfect lattice as it is at 0 K, whether or not that survives to this temperature.", "The force constants were fitted to the forces in 70 randomly displaced supercells, with Born charges found by perturbation theory with PBEsol+U, on the crystal as relaxed in that, with a U of 8.8 eV on Eu.", "The forces are those of the ferromagnetic state that was calculated, at 0 K. Heat that the spins carry is left out, and so is their scattering of phonons. That scattering would lower the lattice's part, above all where the spins are disordered. In our test at 300 K, MnF₂, MnO and MnTe, and NiO and Fe₂O₃ with a U, came out at 0.7 to 1.4 times their measured conductivities, but Cr₂O₃ at 3.4 times.", "The strongest bonds set the cubic forces' share, which says little of a loosely held atom.", "The carriers' medians are weighted by the heat that each mode carries, and that of the free path needn't be the product of the other two. These medians follow whichever modes still carry the heat, so more scattering can raise them.", "Branches are counted from the lowest at each wavevector.", "The phonons' mesh has 315 wavevectors, and a listed mode's share of the heat is that of all its equivalent wavevectors together. The modes nearest Γ also stand for the longer waves that the mesh misses, so their shares, and those of the lowest frequencies, depend on the mesh.", "Tunnelling between branches is in the conductivity, and is left out of the shares of the heat and of the medians.", "An element's sites are numbered in the order in which the structure lists them.", "The heat capacity and the diffusivity too are the vibrations' alone.", "Wavevectors q are in the reciprocal axes of the conventional cell.", "The remaining notes are on the crystal's structure and ground state.", "r²SCAN can make the volume of a compound of divalent Eu 5% too small.", "r²SCAN puts europium's filled 4f states too high, so the real gap may be much wider than r²SCAN's.", "r²SCAN+rVV10 can choose the wrong magnetic order, or give one to a crystal that really has none."], "caution": "The crystal's structure or ground state is in some doubt; see the notes after the results.", "structure": {"cell": {"a": 6.888, "b": 7.744, "c": 11.709, "beta": 124.41}, "sites": [["Eu", "4e", 0.2101, 0.1127, 0.2509], ["P", "4e", 0.1273, 0.6057, 0.0642], ["Se", "4e", 0.1036, 0.1928, 0.9438], ["Se", "4e", 0.2824, 0.6973, 0.9546], ["Se", "4e", 0.378, 0.0075, 0.7679]], "relaxed_in": "r²SCAN+rVV10", "starting_structure": "a measured one from the Crystallography Open Database"}, "values": {"conductivity_W_per_m_K": 1.2, "conductivity_by_axis_W_per_m_K": {"a": 1.1, "b": 1.1, "c": 1.3}, "principal_conductivities_W_per_m_K": [1.0, 1.1, 1.3], "isotopically_pure_conductivity_W_per_m_K": 1.2, "conductivity_in_100_nm_grains_W_per_m_K": 0.85, "conductivity_by_axis_within_one_100_nm_grain_W_per_m_K": {"a": 0.77, "b": 0.81, "c": 0.99}, "frequency_below_which_heat_is_carried_in_100_nm_grains_cm-1": {"50%": 32, "90%": 81}, "percent_of_heat_by_the_lowest_three_branches_in_100_nm_grains": 70, "lattice_thermal_diffusivity_mm2_per_s": 0.79, "isochoric_heat_capacity_MJ_per_m3_K": 1.48, "heat_carriers": {"median_free_path_nm": 29, "median_speed_km_per_s": 1.8, "median_lifetime_ps": 15, "percent_of_heat_capacity_that_carries_half_the_heat": 0.55}, "frequency_below_which_heat_is_carried_cm-1": {"50%": 27, "90%": 67}, "percent_of_heat_by_frequency_cm-1": {"0 to 20": 30, "20 to 30": 30, "30 to 40": 16, "40 to 50": 9, "50 to 60": 4, "60 to 70": 3, "70 to 80": 2, "80 to 90": 2, "90 to 100": 1, "over 100": 4}, "percent_of_heat_by_branch": {"1": 27, "2": 24, "3": 28, "4": 3, "5": 2, "6": 2, "7 to 60": 14}, "modes_that_carry_the_most_heat": [{"branch": 3, "at": "q = (0, 1/7, 0)", "equivalent_wavevectors": 2, "frequency_cm-1": 19, "speed_km_per_s": 2.9, "lifetime_ps": 57, "percent_of_heat": 4.5}, {"branch": 3, "at": "q = (1/9, 0, 0)", "equivalent_wavevectors": 2, "frequency_cm-1": 21, "speed_km_per_s": 3.2, "lifetime_ps": 31, "percent_of_heat": 2.9}, {"branch": 3, "at": "q = (1/9, 1/7, 0)", "equivalent_wavevectors": 4, "frequency_cm-1": 29, "speed_km_per_s": 3.1, "lifetime_ps": 19, "percent_of_heat": 2.7}, {"branch": 3, "at": "q = (0, 0, 1/5)", "equivalent_wavevectors": 2, "frequency_cm-1": 23, "speed_km_per_s": 3.2, "lifetime_ps": 29, "percent_of_heat": 2.6}, {"branch": 2, "at": "q = (1/9, 0, 0)", "equivalent_wavevectors": 2, "frequency_cm-1": 12, "speed_km_per_s": 1.9, "lifetime_ps": 83, "percent_of_heat": 2.5}, {"branch": 3, "at": "q = (1/9, 0, −1/5)", "equivalent_wavevectors": 2, "frequency_cm-1": 21, "speed_km_per_s": 3.4, "lifetime_ps": 25, "percent_of_heat": 2.4}, {"branch": 3, "at": "q = (1/9, 1/7, −1/5)", "equivalent_wavevectors": 4, "frequency_cm-1": 30, "speed_km_per_s": 3.2, "lifetime_ps": 15, "percent_of_heat": 2.3}, {"branch": 3, "at": "q = (0, 1/7, 1/5)", "equivalent_wavevectors": 4, "frequency_cm-1": 32, "speed_km_per_s": 3.1, "lifetime_ps": 15, "percent_of_heat": 2.2}], "heat_capacity_weighted_anharmonic_linewidth_percent_of_frequency": 2.0, "cubic_forces_at_classical_thermal_displacements_percent_of_harmonic": 19, "four_phonon_percent_of_heat_carrying_phonons_scattering": 6, "tunnelling_percent_of_conductivity": 10}, "ground_state": {"method": "r²SCAN+rVV10", "program": "dft", "energy_above_hull_meV_per_atom": 0, "magnetic_order": "ferromagnetic", "kind_of_order_is_decided_in_this_method": false}, "notes_on_the_results": {"notes": ["The direction of the lowest principal value lies 13° from the normal to b and c.", "The conductivity would be 9% higher without four-phonon scattering, and 1% higher in the relaxation-time approximation.", "Our own correction for the longest sound waves, which phono3py's mesh samples poorly, gives 16% of the conductivity.", "The grains' walls are taken to scatter every phonon. The conductivity in grains includes 0.12 W/(m K) of tunnelling, which was calculated again with the walls' scattering added to the modes' widths. The values by axis within one grain include tunnelling.", "Tunnelling isn't calculated again for the mean values without four-phonon scattering and with one isotope of each element, but is held at 0.11 W/(m K).", "By the fitted force constants, the lowest optical mode at Γ is 52 cm⁻¹, moving the atoms mostly along a, with 61% of its kinetic energy on Eu and 37% on Se (19% on Se3); and the lowest mode of the waves that double the cell, at q = (1/2, 0, 0), is 30 cm⁻¹, with 53% of its kinetic energy on Eu and 41% on Se (20% on Se3 and 14% on Se1). Under 40 cm⁻¹ the fit can be off by tens of cm⁻¹, and can hide a weak instability. A mode can be low because its atoms are heavy, so these shares needn't show which atom is held most loosely.", "A separate calculation of its harmonic spectrum, by frozen waves, found no imaginary mode at its own wavevectors.", "The remaining notes are on the crystal's structure and ground state.", "The magnetic order is undecided, since the lowest states are too close to rank with confidence."]}, "run_times": {"this_property": ["Drawing of randomly displaced supercells: 2 s on 4 vCPUs (AMD EPYC).", "r²SCAN+rVV10 single point, 74 runs (spin-polarised): from 44 s (60 atoms, 6 k-points) to 5.7 min (100 atoms, 9 k-points) on 16 vCPUs (Intel Xeon), summing to 2.3 h.", "PBEsol+U single point (20 atoms, 24 k-points, spin-polarised): 35 s on 4 vCPUs (Intel Xeon).", "PBEsol+U single point (20 atoms, 72 k-points, spin-polarised): 29 s on 16 vCPUs (Intel Xeon).", "PBEsol+U relaxation (20 atoms, 24 k-points, spin-polarised, 6 steps): 36 s on 16 vCPUs (Intel Xeon).", "PBEsol+U single point with band energies, 3 runs (20 atoms, 72 k-points, spin-polarised): from 52 s (bands at 17 k-points) to 2.3 min (bands at 72 k-points) on 16 vCPUs (Intel Xeon), summing to 4.4 min.", "PBEsol+U DFPT permittivity and Born charges with their ground state (20 atoms, 36 k-points, further k-points of its own for the field's response, spin-polarised): 3.5 min on 16 vCPUs (Intel Xeon).", "phono3py and FourPhonon, phonon Boltzmann transport with three-phonon scattering and randomly sampled four-phonon processes, after a fit of force constants to given forces (20 atoms, 315 three-phonon q-points): 5.0 min on 16 vCPUs (AMD EPYC).", "Together these used 41 vCPU-hours."]}}